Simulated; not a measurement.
{"formula": "SrCaGe2N4", "space_group": "I-4", "property": "relaxed structure and formation energy", "method": {"name": "r²SCAN", "program": "dft", "known_error": "On compounds other than oxides and halides in our tests, it missed measured formation enthalpies by 0.06 eV per atom and volumes by 1.6% on average. Its competing phases and elements may have used one too. Put on one zero, their energies agreed within 0.13 meV per atom in nine of ten, but about one magnetic run in fifty ended in another state."}, "notes": ["A learned potential took the relaxation's first steps, and DFT finished it. No distortion of lower symmetry was looked for, except any that an order of spins or orbitals brings, so the crystal may be unstable against one.", "The hull is built from a list of measured and predicted phases of these elements, in the same method. Most of those were relaxed by a learned potential and then loosely by DFT, which in a few left the potential's cell as it was.", "A label such as Ge1 counts that element's sites, in the structure's order.", "The formation energy is relative to fcc Sr (ferromagnetic in r²SCAN, unlike the real metal; the moments lower that metal by about 8 meV per Sr atom), fcc Ca, diamond Ge and N₂ molecules.", "Our list of phases has no other structure of this formula, so none was compared.", "The gap in r²SCAN is typically 20 to 30% too narrow, by our tests."], "values": {"formation_energy_eV_per_atom": -0.744, "energy_above_hull_meV_per_atom": 27, "cohesive_energy_eV_per_atom": 4.59, "band_gap_eV": 3.2, "gap_is_direct": true, "least_direct_gap_eV": 3.2, "density_g_per_cm3": 4.97, "volume_Å3_per_atom": 13.75, "magnetic_order": "none", "dimensions_of_bonding": 3, "is_polar": false, "nearest_neighbours_Å": {"Ge–N": 1.87, "Ca–N": 2.46, "Sr–N": 2.55}, "neighbours": {"Sr": "8 N (4 at 2.55 and 4 at 3.09 Å)", "Ca": "8 N (4 at 2.46 and 4 at 3.22 Å)", "Ge1": "4 N at 1.87 Å [GeN₄ tetrahedron, angles 105 to 119°]", "Ge2": "4 N at 1.88 Å [GeN₄ tetrahedron, angles 102 to 127°]", "N": "2 Ge at 1.87 and 1.88 Å (123° apart), 2 Ca at 2.46 and 3.22 Å and 2 Sr at 2.55 and 3.09 Å"}, "shortest_distances_of_other_pairs_Å": {"Sr–Ca": 3.3, "Sr–Ge": 3.3, "Ca–Ge": 3.3, "Ge–Ge": 3.3}, "lowest_mixture_of_other_formulas": [{"formula": "SrGeN2", "space_group": "C2/c", "share_of_atoms": 0.5, "formation_energy_eV_per_atom": -0.735, "structure_is_from": "Alexandria"}, {"formula": "CaGeN2", "space_group": "Pca2_1", "share_of_atoms": 0.5, "formation_energy_eV_per_atom": -0.807, "structure_is_from": "our own calculations"}], "energy_above_that_mixture_meV_per_atom": 27}, "structure": {"cell": {"a": 5.532, "c": 7.189}, "sites": [["Sr", "2a", 0, 0, 0], ["Ca", "2c", 0, 0.5, 0.25], ["Ge", "2b", 0, 0, 0.5], ["Ge", "2d", 0, 0.5, 0.75], ["N", "8g", 0.1602, 0.2419, 0.6326]], "relaxed_in": "r²SCAN", "before_relaxation": {"source": "a calculated one from the Open Quantum Materials Database", "space_group": "I-4", "cell": {"a": 5.533, "c": 7.247}, "sites": [["Sr", "2a", 0, 0, 0], ["Ca", "2c", 0, 0.5, 0.25], ["Ge", "2b", 0, 0, 0.5], ["Ge", "2d", 0, 0.5, 0.75], ["N", "8g", 0.1635, 0.2416, 0.6328]]}}, "notes_on_the_results": {"notes": ["Through its 8 N, Sr shares faces with 4 Ca, edges with 6 Ge, and corners with 8 Sr, 4 Ca and 4 Ge. Through its 8 N, Ca shares faces with 4 Sr, edges with 6 Ge, and corners with 4 Sr, 8 Ca and 4 Ge. Through its 4 N, Ge1 shares edges with 2 Sr and 4 Ca, and corners with 4 Sr and 4 Ge (Ge–N–Ge 123°). Through its 4 N, Ge2 shares edges with 4 Sr and 2 Ca, and corners with 4 Ca and 4 Ge (Ge–N–Ge 123°).", "No moments survive from a start with parallel spins.", "The band gap is direct, at Γ."]}, "run_times": {"relaxation_and_ground_state": ["The learned potential PET-MAD, first guess at the structure, which DFT may not use (8 atoms): 20 s on 4 vCPUs (AMD EPYC).", "r²SCAN single point, 2 runs (8 atoms): 10 s (96 k-points, spin-polarised) and 11 s (7×7×7 k-mesh) on 4 vCPUs (AMD EPYC).", "r²SCAN relaxation (8 atoms, 96 k-points, 5 steps): 12 s on 4 vCPUs (AMD EPYC).", "r²SCAN single point with band energies, 2 runs (8 atoms, 96 k-points): 9 s (bands at 3 k-points) and 14 s (bands at 78 k-points) on 4 vCPUs (AMD EPYC).", "Together these used 5.1 vCPU-minutes."]}}